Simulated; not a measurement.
{"formula": "PtAgB", "space_group": "R-3m", "property": "plasma frequency and Fermi velocity", "method": {"name": "r²SCAN", "program": "The DFT code and BoltzTraP2 26.3.1", "known_error": "In our tests on 28 metals, its plasma frequencies missed the measured ones by 13% in the median and were mostly too high, most of all in the magnets Fe and FeSn, at 1.7 and 2.6 times the measured."}, "notes": ["BoltzTraP2 interpolated the bands from 765 irreducible k-points. The sums over the Fermi surface are at 300 K, without spin–orbit coupling. The plasma frequency is Drude's, unscreened. All electrons are taken to have one mean free path λ, which isn't calculated. Correlations that make electrons heavier are left out."], "structure": {"cell": {"a": 3.096, "c": 29.99}, "sites": [["Pt", "6c", 0, 0, 0.1123], ["Ag", "6c", 0, 0, 0.3709], ["B", "6c", 0, 0, 0.1837]], "relaxed_in": "r²SCAN", "starting_structure": "a calculated one from the Alexandria database"}, "values": {"plasma_frequency_eV": 3.56, "rms_fermi_velocity_1e5_m_per_s": 7.44, "resistivity_times_mean_free_path_1e-16_ohm_m2": 34.8, "lowest_plasma_frequency_eV": 2.86, "highest_plasma_frequency_eV": 3.87, "resistivity_times_mean_free_path_along_best_axis_1e-16_ohm_m2": 30.9, "resistivity_times_mean_free_path_along_worst_axis_1e-16_ohm_m2": 46.7}, "ground_state": {"method": "r²SCAN", "program": "dft", "energy_above_hull_meV_per_atom": 31, "magnetic_order": "none"}, "notes_on_the_results": {"notes": ["The plasma frequency is 3.87 eV in the ab plane and 2.86 along c, with a root mean square of 3.56. On their own k-mesh, these sums have 0.12 states per eV and atom at the Fermi level.", "The resistivity times λ is 30.9 × 10⁻¹⁶ Ω m² in the ab plane and 46.7 along c, with a harmonic mean of 34.8."]}, "run_times": {"this_property": ["r²SCAN single point with band energies, 4 runs (6 atoms, 675 k-points): from 12 s (bands at 111 k-points) to 20 s (bands at 320 k-points) on 4 vCPUs (AMD EPYC), summing to 67 s.", "r²SCAN single point with band energies (6 atoms, 675 k-points, bands at 765 k-points): 8 s on 16 vCPUs (AMD EPYC).", "BoltzTraP2, band interpolation and Boltzmann transport, 3 runs (6 atoms, 3 bands): from 10 s (111 irreducible k-points) to 12 s (765 irreducible k-points) on 4 vCPUs (AMD EPYC), summing to 32 s.", "Together these used 8.7 vCPU-minutes."]}}